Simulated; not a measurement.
{"formula": "Tl2Fe3S4", "space_group": "Ibam", "property": "band gap and magnetic moments under pressure", "method": {"name": "r²SCAN, from cells of slightly less and more volume with the shape and atoms relaxed, at 0 K", "program": "dft", "known_error": "In our tests of r²SCAN on nine mostly stiff crystals without moments, the gap's dE/d ln V was on average 1.0 eV from the measured one and its dE/dP 7 meV per GPa, though a soft crystal's error per GPa can be many times that, and those tests say nothing of a magnet's slopes."}, "notes": ["The slopes leave out spin–orbit coupling, which can change them.", "The remaining notes are on the crystal's structure and ground state.", "r²SCAN's large moments can open a gap in a chalcogenide or pnictide of Fe, Co or Ni that is really a metal, as FeSe is, though a real gap may also be over twice as wide.", "r²SCAN can choose the wrong magnetic order, or give one to a crystal that really has none."], "caution": "Some of these results are doubtful; see the notes after them.", "structure": {"cell": {"a": 5.397, "b": 10.543, "c": 13.666}, "sites": [["Tl", "8j", 0.237, 0.3759, 0], ["Fe", "4a", 0, 0, 0.25], ["Fe", "8g", 0, 0.2584, 0.25], ["S", "16k", 0.2389, 0.1285, 0.1487]], "relaxed_in": "r²SCAN", "starting_structure": "a measured one from the Crystallography Open Database"}, "values": {"gap_slope_with_pressure_meV_per_GPa": -18.1, "gap_slope_with_log_volume_eV": 0.76, "least_direct_gap_slope_with_log_volume_eV": 0.55, "log_moment_slope_with_log_volume": 0.19, "hydrostatic_bulk_modulus_GPa": 41.8}, "ground_state": {"method": "r²SCAN", "program": "dft", "energy_above_hull_meV_per_atom": 0, "band_gap_eV": 0.4, "band_gap_with_spin_orbit_eV": 0.4, "magnetic_order": "antiferromagnetic"}, "notes_on_the_results": {"notes": ["With 2% less and more volume (steps of 0.02 in ln V), and the shape and atoms relaxed, in the same magnetic order, the pressure changes by +0.88 and −0.79 GPa, which is a bulk modulus of 41.8 GPa. Each 1% of volume changes a by 0.33%, b by 0.32% and c by 0.36%.", "The r²SCAN gap changes by −16 meV when squeezed and by +14 meV when stretched, so dE/d ln V is 0.76 eV and dE/dP is −18.1 meV per GPa.", "The least direct gap changes by −12 meV when squeezed and by +10 meV when stretched, so its dE/d ln V is 0.55 eV and its dE/dP is −13.1 meV per GPa.", "The integral of the spin density's size, which is 1.23 μB per atom, changes by −0.39% when squeezed and by +0.37% when stretched, so d ln m/d ln V is 0.19.", "A slope of under 1 eV in the volume is within the method's error, so even its sign is unsure.", "The remaining notes are on the crystal's structure and ground state.", "In its magnetic order, a distortion strains the crystal by up to 0.4% and shifts atoms by up to 0.09 Å, which is averaged out in the structure that is given.", "The ground state's band edges weren't searched for again with spin–orbit coupling, so its gap with that may be too wide."]}, "run_times": {"this_property": ["r²SCAN relaxation in a fixed cell, 9 runs (36 atoms, 60 k-points, spin-polarised): from 52 s (1 step) to 2.8 min (5 steps) on 16 vCPUs (AMD EPYC), summing to 18 min.", "r²SCAN single point with band energies, 3 runs (36 atoms, 60 k-points, bands at 65 k-points, spin-polarised): 1.8 to 2.3 min each on 16 vCPUs (AMD EPYC), summing to 6.2 min.", "Together these used 6.4 vCPU-hours."]}}